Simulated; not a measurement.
{"formula": "Ti8ON3", "space_group": "C2/m", "property": "plasma frequency and Fermi velocity", "method": {"name": "r²SCAN", "program": "The DFT code and BoltzTraP2 26.3.1", "known_error": "In our tests on 28 metals, its plasma frequencies missed the measured ones by 13% in the median and were mostly too high, most of all in the magnets Fe and FeSn, at 1.7 and 2.6 times the measured."}, "notes": ["BoltzTraP2 interpolated the bands from 8222 irreducible k-points. The sums over the Fermi surface are at 300 K, without spin–orbit coupling. The plasma frequency is Drude's, unscreened. All electrons are taken to have one mean free path λ, which isn't calculated. Correlations that make electrons heavier are left out."], "structure": {"cell": {"a": 9.54, "b": 5.97, "c": 7.042, "beta": 132.74}, "sites": [["Ti", "4i", 0.2097, 0, 0.6662], ["Ti", "4i", 0.2956, 0, 0.3384], ["Ti", "8j", 0.042, 0.2536, 0.8311], ["O", "2a", 0, 0, 0], ["N", "2b", 0, 0.5, 0], ["N", "4f", 0.25, 0.25, 0.5]], "relaxed_in": "r²SCAN", "starting_structure": "a calculated one from the Alexandria database"}, "values": {"plasma_frequency_eV": 3.21, "rms_fermi_velocity_1e5_m_per_s": 2.32, "resistivity_times_mean_free_path_1e-16_ohm_m2": 12.4, "lowest_plasma_frequency_eV": 2.83, "highest_plasma_frequency_eV": 3.84, "resistivity_times_mean_free_path_along_best_axis_1e-16_ohm_m2": 9.38, "resistivity_times_mean_free_path_along_worst_axis_1e-16_ohm_m2": 14.9}, "ground_state": {"method": "r²SCAN", "program": "dft", "energy_above_hull_meV_per_atom": 20, "magnetic_order": "none"}, "notes_on_the_results": {"notes": ["The plasma frequency is 3.84 eV at 2° from a, 2.87 along b and 2.83 at 2° from the normal to the ab plane, with a root mean square of 3.21. On their own k-mesh, these sums have 0.90 states per eV and atom at the Fermi level.", "The resistivity times λ is 9.38 × 10⁻¹⁶ Ω m² at 2° from a, 14.5 at 2° from the normal to the ab plane and 14.9 along b, with a harmonic mean of 12.4."]}, "run_times": {"this_property": ["r²SCAN single point with band energies, 13 runs (12 atoms, 320 k-points): from 10 s (bands at 143 k-points) to 55 s (bands at 2,056 k-points) on 16 vCPUs (AMD EPYC), summing to 6.0 min.", "BoltzTraP2, band interpolation and Boltzmann transport, 4 runs (12 atoms): from 4 s (6 bands, 143 irreducible k-points) to 43 s (7 bands, 2,858 irreducible k-points) on 4 vCPUs (AMD EPYC), summing to 57 s.", "BoltzTraP2, band interpolation and Boltzmann transport (12 atoms, 7 bands, 8,222 irreducible k-points): 2.9 min on 32 vCPUs (AMD EPYC).", "Together these used 3.2 vCPU-hours."]}}